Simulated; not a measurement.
{"step": "Al(CH3)Cl2* → AlCl2* + CH3*", "face": "Rh(211)", "about": "Part of a network of reactions for the thermal atomic layer deposition of Rh on itself. The slab was cut from the crystal at rev-vdW-DF2's lattice (a = 3.811 Å), and is 8.4 Å thick, with its lowest 50% of atoms held. It has (111) terraces three atoms wide, between (100) steps. In rev-vdW-DF2's tests of this slab with Cl, CO and an adatom, a finer k-mesh than the energies' moved an energy of adsorption by up to 0.02 eV (1.3%), a wider cell (where the site was the same) by 0.006 eV (0.4%), and more held layers by 0.03 eV (1.7%), where the percentages are of those energies' mean size. The clean slab has no moment in rev-vdW-DF2, but r²SCAN+rVV10 has a magnetic state that is 2 meV an atom lower, which isn't used.", "method": "Plane-wave PAW DFT in our DFT code. rev-vdW-DF2 made the structures and vibrations, from starts that learned potentials proposed, and r²SCAN+rVV10, optB88-vdW and RPBE are single points on those structures. optB88-vdW is close kin to rev-vdW-DF2, so their agreement shows little, and RPBE has no dispersion, so it binds large fragments too weakly. A star marks what is adsorbed. Each fragment is alone in its cell on a clean face, where a film that grows is crowded and rough. Energies are electronic, with no zero-point energy unless they say so. The slab is Rh72, with its lowest 36 atoms held, in a cell of 1.07 nm² by 25 Å, with a dipole correction. Its k-mesh is 2×2 shifted for structures and 3×3 for energies, which are extrapolated from a Gaussian smearing of 0.2 eV. Each energy had a search for lower electronic states. rev-vdW-DF2's also tested for a magnet, and the other methods have spin only where it found one. Wavenumbers are with the slab held still, so by the reduced mass the stretch of a bond to one of its atoms is too low, by up to about half where that atom is much the lighter. Reactants and products are each at their lowest found, and apart, from runs that aren't among those timed here. Free molecules and solids were relaxed in rev-vdW-DF2 too, in cells and meshes of their own, and each method has one cutoff for them and the slab. Atoms count as bonded within 1.22 times the sum of their covalent radii plus 0.1 Å, and hollows of different stacking aren't told apart.", "search": "The learned potential PET-MAD began 18 scans and 40 guesses with the bonds half made, and refined the lowest, which it also tried at 24 other places. Another learned potential climbed from 32 copies of the lowest tops. DFT tried 2 of the lowest paths, and a lower one may exist. Moves between sites and conformers are taken to be faster than the step. One calculator jumped between all these structures, which is the likely cause of any warning on its trajectory's energy.", "known_errors": ["Against 15 barriers of small molecules on Ru, Rh, Ir and NiAl, derived from measurements (three are those of functionals that match molecular beams, one of them RPBE), the mean absolute error was 0.41 eV (46% of the mean size) in rev-vdW-DF2, 0.50 (55%) in r²SCAN+rVV10, 0.35 (39%) in optB88-vdW and 0.16 (18%) in RPBE. On average rev-vdW-DF2 put the 7 from the gas 0.56 eV (77%) too low, the 5 splittings on the surface 0.29 eV (31%) too low and the 3 recombinations 0.28 eV (22%) too high. In rev-vdW-DF2, 29 differences between them of over 0.2 eV (0.87 on average) were 58% off, and 86% had the right sign. So rev-vdW-DF2 missed our pass mark (0.2 eV and 25%, with differences under 50% off and 85% right in sign). RPBE met it. Trends between faces are barely tested. No measured case had a halogen, a precursor or a large ligand, or was on Mo or a silicide.", "In all 26 whole reactions that were checked against tabulated enthalpies (of metal halides, carbonyls and RuO₄), all four methods put the way from the gaseous precursor to the film too far uphill, by a mean 1.6 to 1.9 eV a molecule (47% to 57% of the mean size). Their spread doesn't show this error, and how it's shared among the steps is unknown.", "A random 162 steps were searched again on PET-MAD alone, about three times as hard and from another seed. In rev-vdW-DF2 its top was over 0.1 eV lower (about 14% of a typical barrier) in 24, and that much higher in 11. Only 10 of the lower ones were converged saddles that lead to the products, and those were at most 0.5 eV lower.", "As a test of the program alone, VASP made r²SCAN+rVV10 single points on the same structures for 1099 steps of smaller fragments without spin. Its barriers differed from our DFT code's by a mean 0.004 eV (0.6% of their mean size), and by at most 0.03."], "outcome": "The top is a saddle that was converged on DFT's forces, with a negative curvature along its mode. DFT relaxations from its two sides gave the structures before and after it. Those could stop at 0.05 eV/Å, so either may be a shelf and no true minimum.", "top_above_the_reactants_eV": {"rev-vdW-DF2": 0.05, "r²SCAN+rVV10": 0.07, "optB88-vdW": 0.05, "RPBE": 0.06, "range": "0.02 eV, of values near zero (0.02 eV without RPBE)"}, "top_above_the_free_molecule_eV": {"rev-vdW-DF2": -2.73, "r²SCAN+rVV10": -3.23, "optB88-vdW": -2.62, "RPBE": -1.29, "range": "1.94 eV, 79% of their mean size (0.61 eV without RPBE)", "signs": "agree"}, "reaction_energy_eV": {"rev-vdW-DF2": -0.52, "r²SCAN+rVV10": -0.57, "optB88-vdW": -0.46, "RPBE": -0.51, "range": "0.11 eV, 21% of their mean size (0.11 eV without RPBE)", "signs": "agree"}, "rates": {"about": "By transition-state theory, at kT/h over the highest in free energy of the top and the two sides, with no tunnelling, diffusion or count of equivalent paths. Where two fragments meet, a constant is per site, and is to be multiplied by both coverages. The adsorbate's atoms vibrate harmonically on a rigid slab, with imaginary modes and those under 50 cm⁻¹ raised to that, which understates the entropy of what is loosely bound.", "°C": [200, 300, 400], "forward": {"rev-vdW-DF2_zero_point_change_to_the_top_eV": -0.03, "rev-vdW-DF2_prefactor_over_the_top_at_300_°C_per_s": "3.0e+12", "log10_rate_constant_per_s": {"rev-vdW-DF2": [12.2, 12.3, 12.3], "r²SCAN+rVV10": [12.0, 12.1, 12.2], "optB88-vdW": [12.2, 12.2, 12.3], "RPBE": [12.1, 12.2, 12.2], "range": [0.2, 0.2, 0.1], "range_without_RPBE": [0.2, 0.2, 0.1]}}, "backward": {"rev-vdW-DF2_zero_point_change_to_the_top_eV": 0.01, "rev-vdW-DF2_prefactor_over_the_top_at_300_°C_per_s": "2.7e+12", "log10_rate_constant_per_s": {"rev-vdW-DF2": [6.3, 7.4, 8.2], "r²SCAN+rVV10": [5.5, 6.8, 7.6], "optB88-vdW": [7.0, 7.9, 8.6], "RPBE": [6.2, 7.3, 8.1], "range": [1.5, 1.1, 1.0], "range_without_RPBE": [1.5, 1.1, 1.0]}}, "from_the_gas": {"about": "Of an ideal gas that is trapped at every collision, and then either leaves or takes this step, on 15 sites a nm².", "collisions_per_site_and_s_at_10_Pa": [7600.0, 6900.0, 6400.0], "log10_chance_per_collision": {"rev-vdW-DF2": [0.0, 0.0, 0.0], "r²SCAN+rVV10": [0.0, 0.0, 0.0], "optB88-vdW": [0.0, 0.0, 0.0], "RPBE": [0.0, 0.0, 0.0], "range": [0.0, 0.0, 0.0], "range_without_RPBE": [0.0, 0.0, 0.0]}}}, "in_rev-vdW-DF2": {"apart": {"Al(CH3)Cl2*": "Al to 5 Rh; C to 1 Rh; Cl to 1 Rh (×2)", "AlCl2*": "Al to 5 Rh; Cl to 1 Rh; Cl to 2 Rh", "CH3*": "C to 2 Rh; H to 1 Rh"}, "along_the_path": {"before": {"eV_against_the_top_on_the_structures_mesh": -0.05, "parting_Al1–C2_Å": 2.28, "bonded": "Al to 5 Rh; C to 1 Rh; Cl to 1 Rh (×2)"}, "top": {"eV_against_the_top_on_the_structures_mesh": 0.0, "parting_Al1–C2_Å": 2.66, "bonded": "Al to 5 Rh; C to 1 Rh; Cl to 1 Rh (×2)"}, "after": {"eV_against_the_top_on_the_structures_mesh": -0.03, "parting_Al1–C2_Å": 3.07, "bonded": "Al to 5 Rh; C to 2 Rh; H to 1 Rh; Cl to 1 Rh (×2)"}}, "at_the_top": {"bonds_to_the_slab_Å": {"Al1–Rh(s)": [2.49, 2.57, 2.59, 2.67, 2.67], "C2–Rh(s)": [2.13], "Cl6–Rh(s)": [2.47], "Cl7–Rh(s)": [2.44]}, "own_bonds_Å": {"C2–H3": 1.13, "C2–H4": 1.1, "C2–H5": 1.11, "Al1–Cl6": 2.28, "Al1–Cl7": 2.31}, "bader_charge_e": 0.57, "bader_charges_e": {"Al1": 2.09, "C2": -0.25, "H3": -0.01, "H4": 0.03, "H5": 0.01, "Cl6": -0.65, "Cl7": -0.64}, "work_function_eV": {"clean": 5.15, "with_it": 5.1}, "d_band_centre_of_the_bonded_atoms_when_clean_eV": -1.76, "largest_move_of_a_slab_atom_Å": 0.3, "wavenumbers_cm-1": "99i 55 85 92 115 139 151 165 197 225 335 374 419 674 692 1206 1327 1380 2634 2897 2978", "structure_Å": "Al1 0.00 0.00 0.76; C2 1.73 1.80 1.67; H3 2.79 2.13 1.84; H4 1.08 2.54 2.15; H5 1.70 0.86 2.26; Cl6 -1.79 0.47 2.09; Cl7 0.76 -1.73 2.08; Rh(s) -1.05 0.91 -1.42; Rh(s) 1.07 -0.83 -1.42; Rh(s) 1.37 1.70 -0.42; Rh(s) -2.46 -0.79 0.07; Rh(s) -0.33 -2.56 0.06"}}, "notes": ["No barrier was sought between the gas and its adsorbed state."], "run_times": ["a search for a fragment's poses with the learned potential PET-MAD (79 atoms): 1,117 s on 16 vCPUs (Intel Xeon).", "a search for a step's saddles with the learned potential PET-MAD (79 atoms): 726 s on 16 vCPUs (AMD EPYC).", "rev-vdW-DF2 search for a saddle and its ends in our DFT code, with the learned potential PET-MAD choosing the steps (79 atoms): 906 s on 16 vCPUs (Intel Xeon).", "rev-vdW-DF2 relaxation of a slab in our DFT code (72 atoms): 34 s on 16 vCPUs (AMD EPYC).", "rev-vdW-DF2 single point on a slab in our DFT code, with a search for lower electronic states, 3 runs (72 to 79 atoms): 25 to 597 s each on 16 vCPUs (AMD EPYC, Intel Xeon).", "r²SCAN+rVV10 single point on a slab in our DFT code, with a search for lower electronic states, 2 runs (72 to 79 atoms): 122 to 172 s each on 16 vCPUs (AMD EPYC).", "optB88-vdW single point on a slab in our DFT code, with a search for lower electronic states, 2 runs (72 to 79 atoms): 38 to 237 s each on 16 vCPUs (AMD EPYC, Intel Xeon).", "RPBE single point on a slab in our DFT code, with a search for lower electronic states, 2 runs (72 to 79 atoms): 29 to 63 s each on 16 vCPUs (AMD EPYC).", "searches for saddles and their ends with a learned potential, and not DFT (79 atoms): 28 s on one shared H100.", "rev-vdW-DF2 force constants of an adsorbate by finite differences in our DFT code, 2 runs (79 atoms): 363 to 535 s each on 16 vCPUs (AMD EPYC)."]}